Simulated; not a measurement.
{"formula": "LaBiSe3", "space_group": "Cmcm", "property": "spin–orbit splittings at the band edges", "method": {"name": "r²SCAN with spin–orbit coupling", "program": "dft", "known_error": "In our tests on 11 semiconductors with no atom heavier than tellurium, r²SCAN's split-off energies were typically 5% under the measured ones (in Carrier and Wei, arXiv:cond-mat/0403409), while its gaps are usually too narrow, and its spin splittings have had only one test against measurement (Sakano et al., arXiv:1205.3005)."}, "notes": ["The bands, and so the gap, were made self-consistent with spin–orbit coupling, with no atom moved.", "The crystal has an inversion, which with time reversal keeps every level twofold, so no band's spins are split.", "Coordinates of k are in the reciprocal axes of the conventional cell.", "The remaining notes are on the crystal's structure and ground state.", "The ground state's two gaps alone don't show whether spin–orbit coupling has inverted the bands.", "Without spin–orbit coupling, the gap in r²SCAN+rVV10 of a compound of Pb, Bi or Po can be far wider than the real one, as it is in PbTe and Bi₂Te₃.", "With spin–orbit coupling a gap in r²SCAN+rVV10 is usually too narrow, unless the bands are inverted, so it needn't be nearer the real one than the gap without."], "caution": "Some of these results are doubtful; see the notes after them.", "structure": {"cell": {"a": 4.148, "b": 13.474, "c": 10.15}, "sites": [["La", "4c", 0, 0.2486, 0.25], ["Bi", "4a", 0, 0, 0], ["Se", "4c", 0, 0.9067, 0.25], ["Se", "8f", 0, 0.3501, 0.5578]], "relaxed_in": "r²SCAN+rVV10", "starting_structure": "a calculated one, made by putting other elements into a structure from the Materials Project or the Crystallography Open Database and relaxing it with the learned potential PET-OMat"}, "values": {"r²SCAN_gap_without_the_coupling_eV": 1.14, "r²SCAN_gap_with_the_coupling_eV": 0.3, "valence_top_at": "zone-boundary point k = (0, 1, 0)", "conduction_bottom_at": "zone-boundary point k = (0, 1, 0)", "valence_spin_splitting_meV": 0, "valence_spin_splitting_coefficient_α_eV_Å": 0, "conduction_spin_splitting_meV": 0, "conduction_spin_splitting_coefficient_α_eV_Å": 0}, "ground_state": {"method": "r²SCAN+rVV10", "program": "dft", "energy_above_hull_meV_per_atom": 28, "magnetic_order": "none"}, "notes_on_the_results": {"notes": ["In so narrow a gap the coupling may have inverted the bands, which this calculation doesn't check.", "Without the coupling, neither edge is a threefold level that lies clear of the other bands, so no split-off energy is given.", "The remaining notes are on the crystal's structure and ground state.", "Another structure of this formula, one from Alexandria in space group Pnma, lies 6 meV per atom below the crystal."]}, "run_times": {"this_property": ["r²SCAN single point, 2 runs (10 atoms): 9 s (48 k-points) and 20 s (144 k-points) on 4 vCPUs (Intel Xeon).", "r²SCAN single point with band energies, 3 runs (10 atoms, 48 k-points): from 6 s (bands at 7 k-points) to 24 s (bands at 67 k-points) on 4 vCPUs, summing to 39 s.", "r²SCAN+SOC single point with band energies (10 atoms, 48 k-points, with a search for the band edges over many further k-points): 16 s on 16 vCPUs (Intel Xeon).", "Together these used 8.8 vCPU-minutes."]}}